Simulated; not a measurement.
{"material": "amorphous Si₅₉Zn₂₃Y₁₁Na₇ oxide", "family": "silicate glasses and oxynitrides", "design": {"base": "Si", "second": "Zn", "second_percent": 23, "third": "Y", "third_percent": 11, "fourth": "Na", "fourth_percent": 7, "nitrogen": 0}, "nominal_atomic_percent": {"Na": 2.68, "O": 61.69, "Si": 22.61, "Y": 4.21, "Zn": 8.81}, "method": "One cell of this glass, which learned potentials quenched from the melt and DFT then relaxed. One cell's values scatter about the glass's. Springs kept the hot anions from pairing. So fast a quench leaves more disorder than a real glass has, and the composition may really crystallise or unmix. VASP then calculated the cells in r²SCAN+rVV10 at one k-point, without spin. A cell counts as relaxed if no force is over 0.15 eV/Å. A learned potential proposes how the ions follow a strain or a field, and directions in which it slides are pinned. That can leave one cell's modulus a fifth too high. The moduli are Voigt's averages, an upper bound. Neighbours are counted within 1.32 times the cation's usual distance to its three nearest anions, and their means are over the cations. The mean bond length averages each kind of bond's median. The formation energy is from the elements' crystals and molecules, whose runs had their own cutoff and k-meshes, with no correction. The electrons' responses are plain r²SCAN's. The spectrum is of independent electrons on a finer mesh, with the empty bands raised by HSE06's shift. Tauc's line is fitted where α is 30,000 to 200,000 per cm, and no gap is given where it ends well below the cells' lowest transitions. The index is at 633 nm, from ε∞ in a finite field, with that spectrum's dispersion.", "check_against_measurements": {"summary": "Against measurements on dense films and bulk glasses of oxides and oxynitrides, this method's mean error, and its root-mean-square error in a change, were: density 1% low and 5% (45 cases); Young's modulus 18% low and 21% (29 cases); index 1% high and 3% (34 cases); dielectric constant κ 3% low and 37% (76 cases); Tauc gap 13% low and 23% (31 cases, and 1 with no value). Over amorphous materials of all sorts, they were 1% high and 2% for 50 bond lengths, and 1% high and 13% for 53 coordination numbers. No formation energy or thermal conductivity was compared.", "properties": {"density": {"bar": "met", "least_change_taken_as_resolved": "12%"}, "Young's modulus": {"bar": "missed, with an error in a change of 21% (23% among films), against a bar of 11% and 64% for predicting no change", "least_change_taken_as_resolved": "26%"}, "refractive index": {"bar": "missed, with an error in a change of 4.1% among films, against a bar of 3.5% and 19% for predicting no change", "least_change_taken_as_resolved": "7%"}, "dielectric constant κ": {"bar": "missed, with an error in a change of 37% (45% among films), against a bar of 15% and 90% for predicting no change", "least_change_taken_as_resolved": "57%"}, "Tauc gap": {"bar": "missed, with an error in a change of 23%, against a bar of 9% and 39% for predicting no change", "least_change_taken_as_resolved": "26%"}, "mean bond length": {"bar": "missed, with an error in a change of 2.7% among films, against a bar of 2% and 22% for predicting no change", "least_change_taken_as_resolved": "4%"}, "mean coordination number": {"bar": "missed, with an error in a change of 13% (15% among films), against a bar of 10% and 69% for predicting no change", "least_change_taken_as_resolved": "17%"}}}, "atoms_in_the_cell": {"Na": 3, "O": 62, "Si": 22, "Y": 5, "Zn": 9}, "density_g_per_cm3": 3.314, "youngs_modulus_gpa": 60.032, "mean_coordination": 4.41, "mean_bond_length_angstrom": 1.907, "formation_energy_ev_per_atom": -2.786, "static_dielectric_constant": 7.692, "refractive_index": 1.638, "tauc_gap_ev": 4.595, "bulk_modulus_gpa": 50.139, "shear_modulus_gpa": 23.081, "electronic_dielectric_constant": 2.638, "hse06_gap_between_levels_at_gamma_ev": 4.918, "failures": [], "structure_from_the_learned_potential": {"cubic_cell_side_angstrom": 11.108, "positions_angstrom": {"Na": [[7.153, 10.432, 5.009], [5.467, 6.163, 3.077], [1.151, 5.756, 7.867]], "O": [[9.907, 2.88, 10.332], [8.173, 3.309, 3.314], [7.994, 8.18, 8.439], [1.295, 1.657, 6.559], [0.039, 2.574, 3.925], [3.132, 4.909, 7.277], [5.028, 0.634, 9.129], [0.054, 4.081, 6.78], [4.95, 3.727, 9.866], [4.69, 5.947, 5.386], [10.3, 9.069, 10.889], [3.575, 7.56, 7.26], [3.748, 9.201, 0.128], [0.263, 4.927, 10.408], [1.934, 5.364, 2.97], [1.998, 6.44, 5.541], [8.114, 0.972, 8.985], [3.214, 0.724, 4.821], [1.53, 9.634, 1.546], [10.274, 1.587, 7.663], [1.559, 6.824, 0.826], [2.644, 5.847, 9.74], [1.581, 9.021, 6.329], [10.14, 6.334, 1.776], [1.055, 2.894, 8.93], [8.26, 4.838, 0.409], [3.855, 9.024, 5.075], [7.124, 5.107, 5.047], [5.615, 3.796, 6.703], [2.797, 3.218, 4.945], [5.852, 2.298, 3.807], [8.812, 10.945, 6.669], [7.787, 5.838, 2.775], [5.843, 0.471, 6.502], [10.613, 9.633, 8.409], [6.364, 6.314, 7.299], [1.62, 9.6, 9.912], [3.75, 2.374, 1.576], [8.064, 2.462, 6.594], [3.684, 10.237, 7.498], [3.974, 5.482, 1.268], [0.485, 7.274, 9.488], [1.725, 1.126, 2.505], [6.834, 2.332, 1.173], [5.597, 7.757, 1.232], [9.119, 9.572, 2.614], [8.614, 5.597, 8.326], [1.292, 2.744, 0.44], [6.605, 9.271, 10.508], [6.412, 6.658, 9.906], [0.759, 8.242, 3.989], [9.678, 5.094, 4.664], [2.631, 0.496, 0.102], [10.76, 7.157, 6.324], [10.271, 0.813, 2.139], [7.786, 0.695, 3.005], [3.344, 7.682, 2.455], [4.411, 10.046, 2.469], [0.411, 11.041, 4.367], [8.47, 0.05, 0.471], [8.088, 7.453, 0.672], [3.725, 1.823, 7.2]], "Si": [[5.978, 5.243, 6.152], [7.38, 6.731, 8.491], [8.634, 6.05, 1.368], [8.616, 1.263, 7.455], [8.275, 4.798, 3.945], [7.126, 2.178, 2.784], [0.36, 3.283, 10.357], [0.89, 7.693, 5.487], [0.353, 2.672, 7.478], [0.191, 8.876, 9.646], [2.702, 6.227, 1.903], [3.289, 8.995, 6.54], [0.243, 1.145, 3.295], [1.299, 6.225, 10.453], [2.77, 1.878, 5.84], [2.278, 10.024, 0.197], [4.338, 8.709, 1.645], [4.665, 0.464, 7.57], [2.34, 1.722, 1.125], [8.896, 11.031, 2.032], [3.406, 6.178, 6.381], [6.671, 7.777, 11.107]], "Y": [[0.81, 4.424, 4.485], [10.77, 8.354, 1.962], [8.585, 9.945, 9.575], [2.497, 9.989, 3.684], [10.96, 10.738, 6.524]], "Zn": [[8.321, 1.826, 10.842], [6.352, 2.232, 5.806], [4.299, 5.375, 10.503], [5.197, 2.781, 0.31], [5.053, 10.266, 10.167], [4.267, 3.617, 8.122], [9.655, 5.559, 6.585], [3.931, 2.231, 3.531], [9.098, 4.668, 9.897]]}}, "structure_relaxed_by_dft": {"cubic_cell_side_angstrom": 11.075, "positions_angstrom": {"Na": [[7.127, 10.393, 4.984], [5.441, 6.1, 3.07], [1.131, 5.762, 7.831]], "O": [[9.881, 2.866, 10.303], [8.162, 3.294, 3.308], [7.945, 8.166, 8.429], [1.278, 1.652, 6.533], [0.027, 2.561, 3.926], [3.093, 4.863, 7.248], [5.012, 0.656, 9.119], [0.04, 4.075, 6.783], [4.979, 3.766, 9.829], [4.66, 5.916, 5.358], [10.272, 9.047, 10.857], [3.55, 7.514, 7.252], [3.75, 9.161, 0.14], [0.287, 4.912, 10.351], [1.956, 5.33, 2.955], [1.971, 6.413, 5.529], [8.061, 0.997, 8.955], [3.202, 0.706, 4.82], [1.527, 9.598, 1.546], [10.23, 1.583, 7.649], [1.568, 6.806, 0.821], [2.673, 5.868, 9.694], [1.578, 8.992, 6.309], [10.126, 6.269, 1.751], [1.072, 2.852, 8.915], [8.214, 4.802, 0.382], [3.856, 8.975, 5.07], [7.096, 5.101, 5.027], [5.591, 3.776, 6.688], [2.79, 3.21, 4.925], [5.833, 2.301, 3.8], [8.765, 10.927, 6.64], [7.758, 5.816, 2.752], [5.831, 0.465, 6.488], [10.58, 9.613, 8.376], [6.317, 6.303, 7.278], [1.631, 9.56, 9.874], [3.746, 2.376, 1.576], [8.05, 2.491, 6.555], [3.682, 10.195, 7.497], [3.99, 5.467, 1.233], [0.478, 7.25, 9.452], [1.727, 1.111, 2.507], [6.806, 2.341, 1.171], [5.613, 7.743, 1.263], [9.081, 9.521, 2.598], [8.565, 5.584, 8.3], [1.292, 2.743, 0.462], [6.594, 9.261, 10.497], [6.354, 6.645, 9.888], [0.753, 8.208, 3.97], [9.653, 5.091, 4.647], [2.634, 0.491, 0.098], [10.708, 7.144, 6.315], [10.243, 0.798, 2.126], [7.759, 0.687, 2.996], [3.348, 7.649, 2.462], [4.401, 10.029, 2.477], [0.406, 10.993, 4.354], [8.435, 0.054, 0.461], [8.094, 7.417, 0.644], [3.703, 1.815, 7.189]], "Si": [[5.948, 5.221, 6.133], [7.333, 6.714, 8.469], [8.613, 6.005, 1.348], [8.575, 1.282, 7.427], [8.251, 4.784, 3.931], [7.105, 2.173, 2.777], [0.369, 3.265, 10.332], [0.873, 7.671, 5.473], [0.349, 2.659, 7.467], [0.194, 8.853, 9.608], [2.716, 6.201, 1.889], [3.283, 8.955, 6.536], [0.24, 1.136, 3.287], [1.318, 6.213, 10.409], [2.756, 1.871, 5.826], [2.281, 9.985, 0.198], [4.342, 8.684, 1.661], [4.651, 0.465, 7.561], [2.342, 1.712, 1.128], [8.864, 10.987, 2.02], [3.379, 6.138, 6.362], [6.666, 7.766, 0.013]], "Y": [[0.808, 4.413, 4.464], [10.738, 8.31, 1.947], [8.557, 9.941, 9.546], [2.488, 9.946, 3.687], [10.908, 10.71, 6.491]], "Zn": [[8.263, 1.843, 10.812], [6.334, 2.226, 5.778], [4.372, 5.462, 10.418], [5.17, 2.847, 0.328], [5.04, 10.247, 10.151], [4.242, 3.593, 8.118], [9.604, 5.537, 6.572], [3.92, 2.218, 3.525], [9.1, 4.655, 9.851]]}}, "run_times": ["melt and quench on the learned potential PET-MAD-S 1.6 (with VASP's single points, to correct its pressure), 6 runs (99 to 104 atoms): 3,799 to 11,178 s each on 4 vCPUs (AMD EPYC, Intel Xeon).", "r²SCAN+rVV10 relaxation in VASP, 6 runs (99 to 104 atoms): 530 to 2,215 s each on 16 vCPUs (AMD EPYC, Intel Xeon).", "r²SCAN response to a field in VASP, 4 runs (99 to 101 atoms): 1,689 to 2,346 s each on 16 vCPUs (AMD EPYC, Intel Xeon).", "r²SCAN+rVV10 force constants in VASP, 4 runs (99 to 101 atoms): 1,335 to 1,769 s each on 16 vCPUs (AMD EPYC).", "r²SCAN+rVV10 elastic constants in VASP, 6 runs (99 to 104 atoms): 1,682 to 2,975 s each on 16 vCPUs (AMD EPYC, Intel Xeon).", "HSE06 levels in VASP, 4 runs (99 to 101 atoms): 178 to 464 s each on 16 vCPUs (AMD EPYC).", "r²SCAN optical spectrum in VASP, 4 runs (99 to 101 atoms): 483 to 1,091 s each on 16 vCPUs (AMD EPYC, Intel Xeon).", "r²SCAN response to a field in VASP (again, by damped steps, as the Born charges had missed their sum rule) (101 atoms): 1,576 s on 16 vCPUs (Intel Xeon)."]}